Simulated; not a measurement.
{"formula": "Zn3BeO4", "space_group": "I-42m", "property": "refractive index and optical absorption", "method": {"name": "r²SCAN by independent particles, moved to HSE06's gap, without excitons, local fields, phonons or spin–orbit coupling", "program": "dft", "known_error": "In our tests on 54 crystals with direct gaps over 1.2 eV, it missed the refractive index measured below the gap by 3% on average, while Abbe numbers were about a quarter too high, and absorption near the edge was often only half the measured."}, "notes": ["The onsets share the error of HSE06's gap. In our tests on 31 oxides and halides of Zn, Cd, Ga, In, Ge, Sn or Sb, HSE06's gap was nearly always narrower than the measured one, by 0.55 eV on average.", "The remaining notes are on the crystal's structure and ground state.", "The gap of an oxide of Zn, Cd, In or tetravalent Sn in r²SCAN is often half the real one."], "caution": "The crystal's structure or ground state is in some doubt; see the notes after the results.", "values": {"refractive_index_at_long_wavelengths": 1.88, "electronic_permittivity": 3.53, "refractive_index_at_589_nm": 1.92, "birefringence_at_long_wavelengths": 0.0, "birefringence_at_589_nm": 0.001, "abbe_number": 24, "onset_of_direct_absorption_at_1_per_μm_eV": 3.41, "onset_above_band_gap_eV": 0.02, "onset_of_direct_absorption_at_10_per_μm_eV": 4.16, "direct_absorption_at_589_nm_per_μm": 0, "efficiency_of_an_ideal_solar_cell_0.5_μm_thick_by_direct_absorption_percent": 1.6}, "structure": {"cell": {"a": 4.375, "c": 8.617}, "sites": [["Zn", "2a", 0, 0, 0], ["Zn", "4d", 0, 0.5, 0.25], ["Be", "2b", 0, 0, 0.5], ["O", "8i", 0.2196, 0.2196, 0.3884]], "relaxed_in": "r²SCAN", "starting_structure": "a calculated one from the Materials Project"}, "ground_state": {"method": "r²SCAN", "program": "dft", "energy_above_hull_meV_per_atom": 39, "magnetic_order": "none"}, "notes_on_the_results": {"notes": ["Every transition is moved up by 1.26 eV, which makes the least direct gap 3.39 eV, as in HSE06. That is also its band gap.", "The transition across r²SCAN's least direct gap, at Γ, is allowed: its Kane energy 2|p|²/m is 3.29 eV, as a mean over polarisations (4.9 across c and 0.00 along c). That is summed over the 2 transitions within about 0.03 eV of the lowest. Another strong transition lies only 0.12 eV higher, and isn't counted.", "Some polarisation reaches 1 per μm at 3.40 eV, and at 3.51 eV all of them do, a spread of 0.12 eV. By axis, it is first reached at 3.40 eV across c and 3.51 eV along c.", "The remaining notes are on the crystal's structure and ground state.", "Another structure of this formula, one from Alexandria in space group Pmn2_1, lies 16 meV per atom below the crystal."]}, "run_times": {"this_property": ["HSE06 single point with band energies (8 atoms, 147 k-points, bands at 5 k-points): 14 s on 16 vCPUs (AMD EPYC).", "r²SCAN single point with independent-particle optics, 2 runs (8 atoms, 200 k-points): 6 s (1 k-point for the optics, 12 empty bands) and 73 s (21 empty bands) on 4 vCPUs (AMD EPYC).", "Together these used 9.0 vCPU-minutes."]}}